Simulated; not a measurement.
{"formula": "ScPaTe4", "space_group": "P2/m", "property": "Bader charges", "method": {"name": "r²SCAN+rVV10, with Bader's analysis of the density", "program": "our DFT code", "known_error": "In our tests on over 100 crystals, our DFT code's and VASP's mean charges of an element differed by 0.01 e in the median, and by about 0.3 e at most, in perchlorates, where our DFT code's match a calculation with all the electrons."}, "notes": ["Sites are numbered by element in the order of the structure's list, and are given only where an element's atoms differ by 0.05 e or more.", "A Bader charge is not an oxidation state: in a salt it's usually smaller, and in an alloy it also counts how the atoms share the space.", "Our own script averages the atoms' charges, and gives any maximum of the density on a bond between two like atoms of a non-metal or metalloid to those atoms.", "The values leave out spin–orbit coupling.", "The remaining notes are on the crystal's structure and ground state.", "Few compounds of Pa have been made, so a missing competing phase is likelier than usual.", "Without spin–orbit coupling, a narrow gap in r²SCAN+rVV10 of a compound of Sb, Te, Hg or Tl can be too wide as well as too narrow.", "With spin–orbit coupling a gap in r²SCAN+rVV10 is usually too narrow, so it needn't be nearer the real one than the gap without."], "values": {"mean_charges_e": {"Sc": 1.68, "Pa": 1.88, "Te": -0.89}, "charges_of_unlike_sites_e": {"Te1": -0.86, "Te2": -0.92}, "mean_basin_volumes_Å3": {"Sc": 11.9, "Pa": 21.9, "Te": 42.9}}, "structure": {"cell": {"a": 6.737, "b": 4.246, "c": 7.183, "beta": 90.28}, "sites": [["Sc", "1a", 0, 0, 0], ["Pa", "1f", 0, 0.5, 0.5], ["Te", "2m", 0.2608, 0, 0.673], ["Te", "2n", 0.2501, 0.5, 0.1618]], "relaxed_in": "r²SCAN+rVV10", "starting_structure": "a calculated one from the Alexandria database"}, "ground_state": {"method": "r²SCAN+rVV10", "program": "our DFT code", "energy_above_hull_meV_per_atom": 26, "magnetic_order": "none"}, "run_times": {"this_property": ["Our DFT code, r²SCAN+rVV10 single point with Bader charges (6 atoms, 180 k-points): 63 s on 4 vCPUs (Intel Xeon)."]}}